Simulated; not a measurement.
{"film": "amorphous Zn₂SiO₄", "guest": "Cr", "charge": "+3", "method": "Plane-wave PAW DFT in our DFT code, at Γ, in fixed periodic cells with one added atom of the guest. Many starts were proposed by a learned potential, and r²SCAN found every structure here, with a cutoff of 330 eV, coarse grids and a held total spin. Energies are single points at those structures, with a free spin and the program's search for lower electronic states, in r²SCAN, r²SCAN+rVV10 and PBEsol at 570 eV, and in HSE06 and DD-PBE0 at 510 eV. (The cutoffs are smooth, and the program's warnings quote their upper ends, 10% higher.) Another method may prefer another site, spin or path than r²SCAN's. DD-PBE0 is PBE0 with 1/ε∞ of exact exchange, here 0.32. A full shell with a wide gap was tested for a magnetic state only in r²SCAN. There is no spin–orbit coupling, and no thermal or zero-point term. A cell's highest filled and lowest empty Kohn–Sham levels are given where they lie at the guest, shifted for its images, which can put them outside the gap.", "cells": "The film is modelled by 5 periodic cells, with no surface, which were chosen from 8 for a low energy and a wide gap. They were quenched from the melt, with springs to keep hot anions from pairing: 5 by the learned potential NEP89, under 1 GPa, at a median of about 8 K/ps. The learned potential PET-MAD-S 1.6 then annealed each briefly and kept whichever of 320 or more local disturbances lowered it, and r²SCAN+rVV10 relaxed it to zero stress. This record uses 2 of them.", "check_against_measurements": "This film and charge haven't been checked. In the method's main check, which it missed, singly charged ions' barriers in SiO₂ and As₂Se₃ were about a quarter too low. Six looser comparisons were from 56% too low to 31% too high, and four disputed or doubtful measurements were missed by factors of 2 to 9.", "known_errors": "Cells' barriers scatter by a median 21% of their mean. A missed chain leaves a barrier too high, and a missed site too low. Searched twice as hard from another seed, 11 barriers under 2.8 eV moved by a mean of 7% (37% at worst). Higher ones are usually too high: 11 moved by a mean of 12% (39% at worst), mostly downwards. The RPA, at r²SCAN's structures, differed from 113 full shells' barriers by a mean of 4%, and VASP's r²SCAN from 14 barriers by 1%. In cells four times as large, 9 barriers at charge +1 moved by a mean of 1.4%, and 3 other saddles weren't found again. Real films have rarer and deeper traps, and other defects, than a few small cells do.", "film_alone": {"atoms_in_a_cell": {"O": 64, "Si": 16, "Zn": 32}, "density_g_per_cm3": 4.56, "r²SCAN_permittivity_at_Γ_as_a_median_of_three_cells": {"static": 9.92, "optical": 3.15}, "gap_at_Γ_eV": {"r²SCAN": 2.85, "r²SCAN+rVV10": 2.79, "PBEsol": 2.27, "HSE06": 4.15, "DD-PBE0": 5.62}}, "definitions": "A cell's barrier is the highest top on the lowest chain of hops found that takes the guest from its lowest site to a site at least 10 Å away, and counts from the lowest site. The search, in r²SCAN, pulled the guest from the low sites in many directions, ran elastic bands between some of them, converged the saddles that mattered, and relaxed to both sides of each. The other methods were run only at the first site and r²SCAN's one or two highest tops, so they can miss their own highest. It's that atom's own barrier, with no field and no other defect. The charge is the whole cell's, and the barrier has no correction for its images. The film's strain energy is that of its atoms as they stand, with the guest taken away, over the untouched film. Its lasting change compares the last site with the first, each emptied and relaxed. Two of the film's atoms count as bonded up to 0.33 Å over their covalent radii's sum, unless both are Si, Ge, B or P and they share two or more N, O or C neighbours. A bond is listed as broken or made only if their distance also changes by over 0.5 Å, and a metal's contacts with metals, Si or Ge aren't listed.", "this_charge's_mean_energy_over_the_stablest_at_mid-gap_eV": {"r²SCAN": 0.0, "HSE06": 0.0}, "mean_barrier_eV": {"r²SCAN": 4.19, "r²SCAN+rVV10": 4.18, "PBEsol": 3.78, "HSE06": 4.24, "DD-PBE0": 4.34}, "methods_spread_percent_of_r²SCAN's": 13, "methods_agree_on_the_cells'_order": true, "rates": {"about": "log₁₀ of the rate a second of such a move, from each method's mean barrier, with an assumed prefactor of 10¹³ a second, no field, and the film and the charge unchanged. An error of 0.2 eV is 1.5 powers of ten at 400 °C.", "100 °C": {"r²SCAN": -43.6, "r²SCAN+rVV10": -43.5, "PBEsol": -38.1, "HSE06": -44.3, "DD-PBE0": -45.6, "r²SCAN's_slowest_and_fastest_cells": [-52.4, -34.7]}, "400 °C": {"r²SCAN": -18.4, "r²SCAN+rVV10": -18.3, "PBEsol": -15.3, "HSE06": -18.7, "DD-PBE0": -19.5, "r²SCAN's_slowest_and_fastest_cells": [-23.3, -13.4]}}, "by_cell": {"cell 1": {"search": "7 paths that a learned potential proposed, 260 pulls and 13 bands met 262 sites and 49 converged saddles, in 18,426 force calls, of which the last 2,383 gained little or nothing.", "barrier_eV": {"r²SCAN": 4.84, "r²SCAN+rVV10": 4.85, "PBEsol": 4.4, "HSE06": 4.88, "DD-PBE0": 4.96}, "r²SCAN": {"lowest_site": {"film's_bonds_changed": {"broken": {"Zn–O": 15}, "made": {"Zn–O": 12}}, "neighbours_Å": "O 1.97, O 1.99, O 1.99, O 2.00, O 2.03, O 2.04", "guest's_Bader_charge_e": 1.92, "cell's_moment_μB": 3.0, "guest's_Hirshfeld_moment_μB": 2.74, "highest_filled_level": {"over_the_film's_valence_edge_eV": -0.77, "share_on_the_guest": 0.63}, "film's_strain_energy_eV": 6.39, "atoms_within_3.6_Å_of_the_guest_xyz": "O 1.06 -0.60 -1.55; O -1.63 -0.25 -1.11; O 0.01 1.95 -0.41; O -0.42 -1.91 0.42; O 1.46 0.52 1.32; O -1.00 0.59 1.68; Si 0.39 1.05 2.44; Zn -2.67 -1.39 0.14; Si -2.00 0.81 -2.28; Zn 1.12 0.78 -2.95; Si 2.38 -1.56 -1.56; Si 1.06 2.94 -1.13; Zn -1.80 2.83 0.04; Si -0.75 -2.75 1.81; Zn -0.99 -3.01 -1.24; O 3.27 -1.03 -0.32; O -0.72 1.09 -3.25; O 2.28 2.09 -1.82"}, "highest_top": {"distance_from_the_lowest_site_Å": 4.6, "film's_bonds_changed_since_then": {"broken": {"Zn–O": 10}, "made": {"Zn–O": 10}}, "neighbours_Å": "O 1.87, O 1.93, O 1.96, O 1.97, O 2.17", "guest's_Bader_charge_e": 1.86, "cell's_moment_μB": 3.0, "guest's_Hirshfeld_moment_μB": 2.72, "lowest_empty_level": {"over_the_film's_valence_edge_eV": 0.71, "share_on_the_guest": 0.73}, "film's_strain_energy_eV": 8.29, "atoms_within_3.6_Å_of_the_guest_xyz": "O -0.23 0.04 1.85; O 0.68 -1.73 0.50; O -0.86 0.07 -1.76; O 0.11 1.96 -0.17; O 1.92 0.48 -0.90; Si 1.75 1.91 -0.03; Si 0.28 -1.53 2.08; Zn 0.94 0.04 -2.75; Zn -0.85 2.21 -1.93; O 2.16 1.59 1.48; O -2.50 1.83 0.31; Zn 0.71 1.65 2.83; Zn 0.97 -3.13 -0.74; O 0.85 -2.16 -2.49; Si -1.84 -0.50 -2.96; Zn -1.24 3.22 0.74"}, "hops": [{"top_eV": 2.55, "neighbours_at_the_top_Å": "O 1.85, O 1.90, O 1.92, O 1.97", "next_site_eV": 1.94, "neighbours_there_Å": "O 1.88, O 1.95, O 1.96, O 2.03, O 2.05", "guest_moves_Å": 2.7, "film's_largest_move_Å": 1.2, "lesser_sites_passed": 6}, {"top_eV": 2.97, "top_is": "the highest point of a pull or a band, as no saddle converged", "neighbours_at_the_top_Å": "O 1.89, O 1.92, O 2.02, O 2.02, O 2.12", "next_site_eV": 2.23, "neighbours_there_Å": "O 1.90, O 1.93, O 2.00, O 2.09, O 2.17, O 2.26", "guest_moves_Å": 1.3, "film's_largest_move_Å": 1.7, "lesser_sites_passed": 2}, {"top_eV": 4.84, "neighbours_at_the_top_Å": "O 1.87, O 1.93, O 1.96, O 1.97, O 2.17", "next_site_eV": 1.55, "neighbours_there_Å": "O 1.89, O 1.90, O 1.94, O 1.97, O 2.08", "guest_moves_Å": 1.8, "film's_largest_move_Å": 3.3, "lesser_sites_passed": 1}, {"top_eV": 3.99, "neighbours_at_the_top_Å": "O 1.89, O 1.93, O 2.02, O 2.05, O 2.19, Si 2.37, O 2.44", "next_site_eV": 2.44, "neighbours_there_Å": "O 1.94, O 1.98, O 1.98, O 2.02, O 2.06, O 2.18, Si 2.35", "guest_moves_Å": 2.2, "film's_largest_move_Å": 1.6}, {"top_eV": 3.15, "neighbours_at_the_top_Å": "O 1.86, O 1.92, O 1.92, O 2.00, O 2.61", "next_site_eV": 2.2, "neighbours_there_Å": "O 1.95, O 2.01, O 2.06, O 2.08, O 2.09, O 2.14", "guest_moves_Å": 2.0, "film's_largest_move_Å": 0.9, "lesser_sites_passed": 2}, {"top_eV": 3.35, "neighbours_at_the_top_Å": "O 1.80, O 1.80, O 1.80, O 2.37, Zn 2.88", "next_site_eV": 2.06, "neighbours_there_Å": "O 1.88, O 1.97, O 1.99, O 2.04, O 2.17, O 2.19", "guest_moves_Å": 2.9, "film's_largest_move_Å": 1.5, "lesser_sites_passed": 5}], "film's_bonds_changed_at_the_end": {"broken": {"Zn–O": 21}, "made": {"Zn–O": 25}}, "lasting_change_in_the_film_eV": -1.35}}, "cell 2": {"search": "18 paths that a learned potential proposed, 505 pulls and 22 bands met 386 sites and 65 converged saddles, in 28,481 force calls, of which the last 1,462 gained little or nothing. It had gone on from a lower site that was found after it first ended.", "barrier_eV": {"r²SCAN": 3.53, "r²SCAN+rVV10": 3.51, "PBEsol": 3.16, "HSE06": 3.6, "DD-PBE0": 3.73}, "r²SCAN": {"lowest_site": {"film's_bonds_changed": {"broken": {"Zn–O": 39}, "made": {"Zn–O": 31, "Si–O": 1}}, "neighbours_Å": "O 1.93, O 1.94, O 1.96, O 2.00, O 2.02", "guest's_Bader_charge_e": 1.9, "cell's_moment_μB": 3.0, "guest's_Hirshfeld_moment_μB": 2.71, "highest_filled_level": {"over_the_film's_valence_edge_eV": -0.57, "share_on_the_guest": 0.59}, "lowest_empty_level": {"over_the_film's_valence_edge_eV": 1.55, "share_on_the_guest": 0.63}, "film's_strain_energy_eV": 4.79, "atoms_within_3.6_Å_of_the_guest_xyz": "O 1.32 1.20 0.73; O -1.38 1.33 -0.31; O 0.46 -1.90 -0.13; O 0.50 0.14 -1.93; O -0.51 -0.39 1.91; Zn -1.63 -1.96 1.45; Si 2.11 -2.20 0.00; Zn 0.84 2.16 -2.03; Zn 2.25 0.14 2.13; Si 0.97 2.83 0.94; Si -2.06 1.58 -1.80; O 2.92 -1.21 -1.01; O 2.46 -1.65 1.52; Zn -0.75 -2.86 -1.57; Si 0.61 -0.79 -3.26; O -2.52 0.16 -2.42; O -0.42 3.06 1.73; Si -0.39 -0.10 3.53"}, "highest_top": {"distance_from_the_lowest_site_Å": 2.4, "film's_bonds_changed_since_then": {"broken": {"Zn–O": 1}, "made": {"Zn–O": 2}}, "neighbours_Å": "O 1.85, O 1.88, O 1.92, O 2.03", "guest's_Bader_charge_e": 1.79, "cell's_moment_μB": 3.0, "guest's_Hirshfeld_moment_μB": 2.79, "highest_filled_level": {"over_the_film's_valence_edge_eV": -0.76, "share_on_the_guest": 0.39}, "lowest_empty_level": {"over_the_film's_valence_edge_eV": 0.4, "share_on_the_guest": 0.72}, "film's_strain_energy_eV": 6.49, "atoms_within_3.6_Å_of_the_guest_xyz": "O -1.56 0.96 0.25; O 1.78 -0.42 -0.39; O -0.22 -0.84 -1.72; O -0.07 0.19 2.02; Si -1.33 1.27 1.88; Si 1.41 -1.07 -1.95; O 0.74 2.43 -0.91; Zn -2.70 -0.52 -0.56; Zn 2.44 1.91 -0.25; O -0.56 -2.57 1.99; Zn 3.04 -1.13 1.02; O -2.80 -1.90 1.04"}, "hops": [{"top_eV": 3.53, "neighbours_at_the_top_Å": "O 1.85, O 1.88, O 1.92, O 2.03", "next_site_eV": 1.09, "neighbours_there_Å": "O 1.98, O 2.02, O 2.02, O 2.03, O 2.11, O 2.12", "guest_moves_Å": 3.3, "film's_largest_move_Å": 1.9, "lesser_sites_passed": 1}, {"top_eV": 2.57, "top_is": "the highest point of a pull or a band, as no saddle converged", "neighbours_at_the_top_Å": "O 1.91, O 1.95, O 1.99, O 1.99, O 2.43, O 2.61", "next_site_eV": 0.34, "neighbours_there_Å": "O 1.91, O 1.96, O 1.96, O 2.01, O 2.12", "guest_moves_Å": 2.2, "film's_largest_move_Å": 1.6, "lesser_sites_passed": 1}, {"top_eV": 3.27, "top_is": "the highest point of a pull or a band, as no saddle converged", "neighbours_at_the_top_Å": "O 1.83, O 1.83, O 1.83, O 2.46", "next_site_eV": 0.55, "neighbours_there_Å": "O 1.93, O 2.02, O 2.05, O 2.05, O 2.08, O 2.19", "guest_moves_Å": 4.8, "film's_largest_move_Å": 2.5, "lesser_sites_passed": 4}, {"top_eV": 2.77, "top_is": "the highest point of a pull or a band, as no saddle converged", "neighbours_at_the_top_Å": "O 1.79, O 1.87, O 1.99, O 2.37, O 2.57", "next_site_eV": 1.56, "neighbours_there_Å": "O 1.87, O 1.90, O 1.92, O 1.93, O 2.42", "guest_moves_Å": 1.9, "film's_largest_move_Å": 1.6}, {"top_eV": 3.12, "top_is": "the highest point of a pull or a band, as no saddle converged", "neighbours_at_the_top_Å": "O 1.89, O 1.90, O 1.94, O 1.95", "next_site_eV": 0.97, "neighbours_there_Å": "O 1.95, O 2.00, O 2.03, O 2.04, O 2.04, O 2.12", "guest_moves_Å": 3.4, "film's_largest_move_Å": 1.4, "lesser_sites_passed": 2}, {"top_eV": 2.71, "neighbours_at_the_top_Å": "O 1.86, O 1.91, O 2.03, O 2.14, O 2.28, O 2.47, Zn 2.81", "next_site_eV": 2.23, "neighbours_there_Å": "O 1.85, O 1.93, O 1.95, O 1.98, O 2.08", "guest_moves_Å": 1.7, "film's_largest_move_Å": 1.7, "lesser_sites_passed": 2}], "film's_bonds_changed_at_the_end": {"broken": {"Zn–O": 19}, "made": {"Zn–O": 23}}, "lasting_change_in_the_film_eV": 0.27}}}, "doubts": ["Some of these results are doubtful; see the notes after them."], "notes_on_the_results": {"doubts": ["In the single step over the highest top in cell 1, one of the film's atoms moves 3.3 Å, and the guest only 0.4 Å. That may be what frees the guest, or a lower chain may avoid it.", "The search in cell 2 was still finding lower chains or sites near its end."]}, "run_times": ["further relaxations at one charge, in r²SCAN at the searches' cutoff, in our DFT code, 2 runs (113 atoms): 170 to 200 s each on one H100.", "a stretch of the search for hops, in r²SCAN at the searches' cutoff, in our DFT code, 6 runs (113 atoms): 736 to 2,952 s each on one H100.", "searches for saddles and their ends with a learned potential, and not DFT, 6 runs (113 atoms): 319 to 752 s each on one shared H100.", "saddles from proposed paths, in r²SCAN at the searches' cutoff, in our DFT code, 3 runs (113 atoms): 411 to 469 s each on one H100.", "single points in r²SCAN, with the search for lower states, in our DFT code, 9 runs (112 to 113 atoms): 114 to 821 s each on 8 vCPUs (AMD EPYC 9755).", "single points in r²SCAN, then r²SCAN+rVV10, then PBEsol, with the search for lower states, in our DFT code, 4 runs (113 atoms): 306 to 564 s each on 8 vCPUs (AMD EPYC 9755).", "single points in HSE06, then DD-PBE0, with the search for lower states, in our DFT code, 4 runs (113 atoms): 26 to 51 s each on one H100.", "relaxations of the film with the guest taken out, in r²SCAN at the searches' cutoff, in our DFT code, 3 runs (112 atoms): 575 to 770 s each on 4 vCPUs (AMD EPYC 9755).", "bands that could complete a lower chain, in r²SCAN at the searches' cutoff, in our DFT code, 2 runs (113 atoms): 62 to 114 s each on one H100."]}